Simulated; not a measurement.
{"formula": "CoIn2Se4", "space_group": "I-42m", "property": "band gap and magnetic moments under pressure", "method": {"name": "r²SCAN+rVV10, from cells of slightly less and more volume with the shape and atoms relaxed, at 0 K", "program": "dft", "known_error": "In our tests of r²SCAN on nine mostly stiff crystals without moments, the gap's dE/d ln V was on average 1.0 eV from the measured one and its dE/dP 7 meV per GPa, though a soft crystal's error per GPa can be many times that, and those tests say nothing of a magnet's slopes."}, "notes": ["The remaining notes are on the crystal's structure and ground state.", "Without a U, the gap in r²SCAN+rVV10 of a compound with moments on an open d shell can be several times too narrow.", "r²SCAN+rVV10 can choose the wrong magnetic order, or give one to a crystal that really has none."], "caution": "Some of these results are doubtful; see the notes after them.", "structure": {"cell": {"a": 5.773, "c": 11.208}, "sites": [["Co", "2a", 0, 0, 0], ["In", "4d", 0, 0.5, 0.25], ["Se", "8i", 0.2429, 0.2429, 0.3937]], "relaxed_in": "r²SCAN+rVV10", "starting_structure": "a calculated one from the Open Quantum Materials Database"}, "values": {"gap_slope_with_pressure_meV_per_GPa": 59.8, "gap_slope_with_log_volume_eV": -2.28, "least_direct_gap_slope_with_log_volume_eV": null, "log_moment_slope_with_log_volume": 0.1, "hydrostatic_bulk_modulus_GPa": 38.0}, "ground_state": {"method": "r²SCAN+rVV10", "program": "dft", "energy_above_hull_meV_per_atom": 0, "band_gap_eV": 1.35, "magnetic_order": "antiferromagnetic"}, "notes_on_the_results": {"notes": ["With 2% less and more volume (steps of 0.02 in ln V), and the shape and atoms relaxed, in the same magnetic order, the pressure changes by +0.80 and −0.72 GPa, which is a bulk modulus of 38.0 GPa. Each 1% of volume changes a by 0.32% and c by 0.36%.", "The r²SCAN+rVV10 gap changes by +45 meV when squeezed and by −46 meV when stretched, so dE/d ln V is −2.28 eV and dE/dP is 59.8 meV per GPa.", "The least direct gap changes by −20 meV when squeezed and by +5 meV when stretched. Those make no single slope. The squeezed side alone gives a dE/d ln V of 1.01 eV and the stretched side 0.24, and neither counts as a result.", "The integral of the spin density's size, which is 0.42 μB per atom, changes by −0.22% when squeezed and by +0.20% when stretched, so d ln m/d ln V is 0.10."]}, "run_times": {"this_property": ["r²SCAN+rVV10 relaxation in a fixed cell, 7 runs (14 atoms, 120 k-points, spin-polarised): from 37 s (3 steps) to 72 s (4 steps) on 16 vCPUs, summing to 6.2 min.", "r²SCAN+rVV10 single point with band energies, 3 runs (14 atoms, 120 k-points, spin-polarised): from 21 s (bands at 41 k-points) to 35 s (bands at 48 k-points) on 16 vCPUs, summing to 89 s.", "Together these used 2.1 vCPU-hours."]}}